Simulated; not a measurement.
{"formula": "BiS2", "space_group": "C2/m", "property": "point defect", "of": {"defect": "Br on S's site", "site": ["S", "4i", 0.1565, 0, 0.8409]}, "method": {"name": "HSE06 supercell at one k-point, with the atoms held where r²SCAN+rVV10 left them after a search in PBEsol, and corrected for its size", "program": "VASP 6.6.1, with our DFT code for the band gap and the permittivities, and pydefect 0.10.1 for the correction", "known_error": "Twenty donors' levels were 0.13 eV from measured ones on average, but the eight deeper than 0.1 eV were 0.3 off and the worst 1.2."}, "notes": ["Charges from +1 to −1 were calculated, in a supercell of 48 atoms whose images lie 10.0 Å apart. There, at one mean-value k-point, away from Γ, VASP relaxed 13 defect structures with PBEsol, and then, with r²SCAN+rVV10, the best at each charge that the defect held. A relaxation stops, often at its first step in the second functional, once it is predicted to gain under 4 meV more in the first or 8 meV in the second, and that gain is counted. One that runs out of steps may have up to 50 meV left. The size correction (after Kumagai and Oba) uses a static permittivity of 18 to 112 by axis. Of three sites it is on the one that is lowest at a charge of +1, by 0.42 and 0.94 eV in PBEsol. Its other charges were started only there, and on another site its levels may differ. Of the four sites that S has, only three were calculated.", "Only the nearest neighbours are listed, so longer bonds may be left out.", "The remaining notes are on the crystal's structure and ground state.", "Without spin–orbit coupling, the gap in r²SCAN+rVV10 of a compound of Pb, Bi or Po can be far wider than the real one, as it is in PbTe and Bi₂Te₃.", "With spin–orbit coupling a gap in r²SCAN+rVV10 is usually too narrow, so it needn't be nearer the real one than the gap without."], "values": {"host_band_gap_eV": 1.69, "stable_charges": [1, -1], "transition_levels": [{"charges": "+1/-1", "above_valence_band_eV": 1.3, "below_conduction_band_eV": 0.4}]}, "structure": {"cell": {"a": 15.835, "b": 4.021, "c": 11.403, "beta": 127.46}, "sites": [["Bi", "4i", 0.1053, 0, 0.3844], ["Bi", "4i", 0.203, 0, 0.1047], ["S", "4i", 0.1565, 0, 0.8409], ["S", "4i", 0.2866, 0, 0.6509], ["S", "4i", 0.4229, 0, 0.4653], ["S", "4i", 0.4642, 0, 0.052]], "relaxed_in": "r²SCAN+rVV10", "starting_structure": "a calculated one from the Materials Project"}, "ground_state": {"method": "r²SCAN+rVV10", "program": "our DFT code", "energy_above_hull_meV_per_atom": 11, "magnetic_order": "none"}, "notes_on_the_results": {"notes": ["VASP then ran HSE06 on four of the defect's structures and on the perfect cell, with the atoms held. Those are the states that were stable in r²SCAN or might become so, and the hybrid hasn't tested any other charge. The valence-band top is the perfect cell's highest level, moved by r²SCAN's step from its k-point to the true top, and the gap of 1.7 eV is HSE06's by our DFT code. These values leave out spin–orbit coupling, which narrows the ground state's gap by 0.40 eV.", "As the Fermi level rises through the gap, the defect's charge goes from +1 to −1. (+1/−1) lies 1.30 eV above the valence-band top and 0.40 eV below the conduction-band bottom. It takes more than one electron at once (negative U), and there the charge 0 lies 0.39 eV higher by a hydrogen-like estimate.", "Counting from the valence-band top, the study from r²SCAN+rVV10's energies, in the same gap, has (+1/−1) at 1.27 eV.", "At a charge of +1, it has 4 Bi at 2.95 to 3.31 Å and 4 S at 3.41 to 3.48 Å, where S had 4 Bi at 2.63 to 3.29 Å and 4 S at 3.47 to 3.53 Å. At a charge of −1, it has 4 Bi at 2.98 to 3.23 Å and 4 S at 3.44 to 3.52 Å, where S had 4 Bi at 2.63 to 3.29 Å and 4 S at 3.47 to 3.53 Å.", "At a charge of −1 the extra electrons spread widely from each of the search's usual starting structures that settled in PBEsol, whose conduction band lies too low. So four distorted starting structures were relaxed again at a k-point where that band lies 0.36 eV higher. The lowest structure that kept those electrons localised was relaxed in r²SCAN+rVV10 at the usual k-point, and kept them there too."]}, "run_times": {"this_property": ["Our DFT code, r²SCAN single point, 2 runs (12 atoms): 6 s (40 k-points) and 11 s (135 k-points) on 4 vCPUs.", "Our DFT code, r²SCAN single point with band energies, 3 runs (12 atoms, 40 k-points): from 6 s (bands at 63 k-points) to 8 s (bands at 87 k-points) on 16 vCPUs (AMD EPYC), summing to 21 s.", "Our DFT code, r²SCAN single point with band energies, 2 runs (12 atoms): 9 s (81 k-points, bands at 4 k-points) and 11 s (40 k-points, bands at 26 k-points) on 4 vCPUs (AMD EPYC).", "Our DFT code, HSE06 single point with band energies (12 atoms, 81 k-points, bands at 8 k-points): 4.2 min on 16 vCPUs (AMD EPYC).", "Our DFT code, r²SCAN DFPT Γ-point phonons, permittivity and Born charges with their ground state (12 atoms, 60 k-points, further k-points of its own for the field's response): 75 s on 16 vCPUs (AMD EPYC).", "Our DFT code, r²SCAN DFPT Γ-point phonons with their ground state (12 atoms, 240 k-points): 70 s on 16 vCPUs (AMD EPYC).", "pydefect, finite-size charge corrections, 18 runs: 2 to 3 s each on 4 vCPUs, summing to 39 s.", "Its runs, timed or not, include those on the perfect crystal, and the semilocal search for the defect's structures."]}}